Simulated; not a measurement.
{"series": "the reactions of one O vacancy (at O99, a vacancy of O) in a stack of HfO₂/SiO₂ on Si₀.₅Ge₀.₅(001), by the reagent", "what_changes": "the reagent", "about": "These values are gathered from the members' own records, and the series may have further members that aren't given here. A pair of members is compared in the methods that have both. The methods disagree on it if two put it in opposite orders, each by more than any stated margin, and it's otherwise too close to tell if one is within that margin. Signs are counted likewise. A percentage is null where the mean size is within the margin. Agreement between methods doesn't show that they're right.", "quantities": [{"quantity": "the barrier from the start, in eV", "methods_and_checks": [{"for": ["H that leaves"], "about": "Plane-wave PAW DFT, with waves that fade out about a cutoff of 510 eV and end at 561, the one k-point (¼, ¼, ¼) and 0.01 eV of Gaussian smearing. A learned potential proposed each route, and r²SCAN and HSE06 each relaxed its ends and its elastic band, unless a member's note says otherwise. The other hybrids are single points on HSE06's path, and the other functionals on r²SCAN's. Each member has its own lowest route, so the partner atoms can differ, as well as what the series changes. A route has a start and an end. Each is this route's own local minimum, with the reactants or the products side by side, and their lowest form can lie well under it. Against 10 measured activation energies of H₂'s reaction with dangling bonds and of the H's loss, with zero-point terms, HSE06 was 0.35 eV off on average (16% of their size). That missed our marks, but beat predicting no change between like cases. The others' mean misses were: HISS 0.36 eV (17%), r²SCAN 0.39 eV (18%). At the Si and Ge of a channel, its barriers counted from H₂ in the gas were on average 0.33 eV too low (21%), and its energies to free an H atom 0.48 eV too high (18%). Some of the measured barriers count from H₂ dissolved in the oxide, which could move that first error by 0.1 eV (6%) either way. Those are all in Si, SiGe, SiC or SiO₂, and no other material's, passivant's or step's energy was checked."}, {"for": ["HF", "H₂", "H₂O"], "about": "Plane-wave PAW DFT, with waves that fade out about a cutoff of 510 eV and end at 561, the one k-point (¼, ¼, ¼) and 0.01 eV of Gaussian smearing. A learned potential proposed each route, and r²SCAN and HSE06 each relaxed its ends and its elastic band, unless a member's note says otherwise. The other hybrids are single points on HSE06's path, and the other functionals on r²SCAN's. Each member has its own lowest route, so the partner atoms can differ, as well as what the series changes. A route has a start and an end. Each is this route's own local minimum, with the reactants or the products side by side, and their lowest form can lie well under it. A site alone was relaxed once from the clean stack's structure, with no search for lower forms. Against 10 measured activation energies of H₂'s reaction with dangling bonds and of the H's loss, with zero-point terms, HSE06 was 0.35 eV off on average (16% of their size). That missed our marks, but beat predicting no change between like cases. The others' mean misses were: HISS 0.36 eV (17%), r²SCAN 0.39 eV (18%). At the Si and Ge of a channel, its barriers counted from H₂ in the gas were on average 0.33 eV too low (21%), and its energies to free an H atom 0.48 eV too high (18%). Some of the measured barriers count from H₂ dissolved in the oxide, which could move that first error by 0.1 eV (6%) either way. Those are all in Si, SiGe, SiC or SiO₂, and no other material's, passivant's or step's energy was checked."}], "members": [{"member": "H that leaves", "note": "The step is Si–H–Si → Si–Si + H on a nearby anion, in a cell of charge +1. In r²SCAN another route's end, with the products placed otherwise, lies 0.06 eV under this one's, so the barrier from there is that much higher.", "HSE06": 2.17, "HISS": 2.4, "r²SCAN": 2.21}, {"member": "HF", "note": "The step is Si–Si + HF → Si–F + H–Si. In HSE06 and r²SCAN the program warned that an end may lie above its minimum, which would make the barrier from it too low. In HSE06 the path passes a well of at least 0.34 eV, so it is more than one step, and only one of its tops was climbed. In r²SCAN the path passes a well of at least 0.32 eV, so it is more than one step, and only one of its tops was climbed. In r²SCAN the path dips at least 0.18 eV under its start on that side of the top, so the barrier from that dip is higher.", "HSE06": 1.14, "HISS": 1.22, "r²SCAN": 0.96, "r²SCAN+rVV10": 0.96, "RPBE": 0.9}, {"member": "H₂", "note": "The step is Si–Si + H₂ → Si–H + H–Si.", "HSE06": 2.42, "HISS": 2.56, "r²SCAN": 2.37, "r²SCAN+rVV10": 2.37, "RPBE": 2.43}, {"member": "H₂O", "note": "The step is Si–Si + H₂O → Si–OH + H–Si. In HSE06 the molecule starts bonded to Hf140, 1.45 eV under the separated parts, so the barrier from the start includes freeing it from there.", "HSE06": 3.3, "HISS": 3.53, "r²SCAN": 3.19, "r²SCAN+rVV10": 3.21, "RPBE": 3.07}], "agreement": {"margin": 0.05, "all methods": {"on_each_member's_sign": {"agree": 4, "disagree": 0}, "on_each_pair's_order": {"agree": 6, "disagree": 0}}, "HISS against HSE06": {"on_each_member's_sign": {"agree": 4, "disagree": 0}, "on_each_pair's_order": {"agree": 6, "disagree": 0}, "mean_difference": 0.17, "mean_absolute_difference_as_percent_of_the_mean_size": 7.5, "mean_absolute_difference_in_changes_between_members_as_percent_of_their_mean_size": 8.0}, "r²SCAN against HSE06": {"on_each_member's_sign": {"agree": 4, "disagree": 0}, "on_each_pair's_order": {"agree": 6, "disagree": 0}, "mean_difference": -0.075, "mean_absolute_difference_as_percent_of_the_mean_size": 4.2, "mean_absolute_difference_in_changes_between_members_as_percent_of_their_mean_size": 10.7}, "r²SCAN+rVV10 against HSE06": {"on_each_member's_sign": {"agree": 3, "disagree": 0}, "on_each_pair's_order": {"agree": 3, "disagree": 0}, "mean_difference": -0.107, "mean_absolute_difference_as_percent_of_the_mean_size": 4.7, "mean_absolute_difference_in_changes_between_members_as_percent_of_their_mean_size": 6.0}, "RPBE against HSE06": {"on_each_member's_sign": {"agree": 3, "disagree": 0}, "on_each_pair's_order": {"agree": 3, "disagree": 0}, "mean_difference": -0.153, "mean_absolute_difference_as_percent_of_the_mean_size": 7.0, "mean_absolute_difference_in_changes_between_members_as_percent_of_their_mean_size": 11.6}}}, {"quantity": "the reverse barrier, in eV", "methods_and_checks": [{"for": ["H that leaves"], "about": "Plane-wave PAW DFT, with waves that fade out about a cutoff of 510 eV and end at 561, the one k-point (¼, ¼, ¼) and 0.01 eV of Gaussian smearing. A learned potential proposed each route, and r²SCAN and HSE06 each relaxed its ends and its elastic band, unless a member's note says otherwise. The other hybrids are single points on HSE06's path, and the other functionals on r²SCAN's. Each member has its own lowest route, so the partner atoms can differ, as well as what the series changes. A route has a start and an end. Each is this route's own local minimum, with the reactants or the products side by side, and their lowest form can lie well under it. Against 10 measured activation energies of H₂'s reaction with dangling bonds and of the H's loss, with zero-point terms, HSE06 was 0.35 eV off on average (16% of their size). That missed our marks, but beat predicting no change between like cases. The others' mean misses were: HISS 0.36 eV (17%), r²SCAN 0.39 eV (18%). At the Si and Ge of a channel, its barriers counted from H₂ in the gas were on average 0.33 eV too low (21%), and its energies to free an H atom 0.48 eV too high (18%). Some of the measured barriers count from H₂ dissolved in the oxide, which could move that first error by 0.1 eV (6%) either way. Those are all in Si, SiGe, SiC or SiO₂, and no other material's, passivant's or step's energy was checked."}, {"for": ["HF", "H₂", "H₂O"], "about": "Plane-wave PAW DFT, with waves that fade out about a cutoff of 510 eV and end at 561, the one k-point (¼, ¼, ¼) and 0.01 eV of Gaussian smearing. A learned potential proposed each route, and r²SCAN and HSE06 each relaxed its ends and its elastic band, unless a member's note says otherwise. The other hybrids are single points on HSE06's path, and the other functionals on r²SCAN's. Each member has its own lowest route, so the partner atoms can differ, as well as what the series changes. A route has a start and an end. Each is this route's own local minimum, with the reactants or the products side by side, and their lowest form can lie well under it. A site alone was relaxed once from the clean stack's structure, with no search for lower forms. Against 10 measured activation energies of H₂'s reaction with dangling bonds and of the H's loss, with zero-point terms, HSE06 was 0.35 eV off on average (16% of their size). That missed our marks, but beat predicting no change between like cases. The others' mean misses were: HISS 0.36 eV (17%), r²SCAN 0.39 eV (18%). At the Si and Ge of a channel, its barriers counted from H₂ in the gas were on average 0.33 eV too low (21%), and its energies to free an H atom 0.48 eV too high (18%). Some of the measured barriers count from H₂ dissolved in the oxide, which could move that first error by 0.1 eV (6%) either way. Those are all in Si, SiGe, SiC or SiO₂, and no other material's, passivant's or step's energy was checked."}], "members": [{"member": "H that leaves", "note": "The step is Si–H–Si → Si–Si + H on a nearby anion, in a cell of charge +1. In r²SCAN another route's end, with the products placed otherwise, lies 0.06 eV under this one's, so the barrier from there is that much higher.", "HSE06": 1.43, "HISS": 1.55, "r²SCAN": 1.32}, {"member": "HF", "note": "The step is Si–Si + HF → Si–F + H–Si. In HSE06 and r²SCAN the program warned that an end may lie above its minimum, which would make the barrier from it too low. In HSE06 the path passes a well of at least 0.34 eV, so it is more than one step, and only one of its tops was climbed. In r²SCAN the path passes a well of at least 0.32 eV, so it is more than one step, and only one of its tops was climbed. In r²SCAN the path dips at least 0.18 eV under its start on that side of the top, so the barrier from that dip is higher.", "HSE06": 1.82, "HISS": 1.95, "r²SCAN": 1.77, "r²SCAN+rVV10": 1.75, "RPBE": 1.66}, {"member": "H₂", "note": "The step is Si–Si + H₂ → Si–H + H–Si.", "HSE06": 1.59, "HISS": 1.79, "r²SCAN": 1.5, "r²SCAN+rVV10": 1.48, "RPBE": 1.39}, {"member": "H₂O", "note": "The step is Si–Si + H₂O → Si–OH + H–Si. In HSE06 the molecule starts bonded to Hf140, 1.45 eV under the separated parts, so the barrier from the start includes freeing it from there.", "HSE06": 1.62, "HISS": 1.84, "r²SCAN": 1.61, "r²SCAN+rVV10": 1.6, "RPBE": 1.39}], "agreement": {"margin": 0.05, "all methods": {"on_each_member's_sign": {"agree": 4, "disagree": 0}, "on_each_pair's_order": {"agree": 5, "disagree": 0, "too_close_to_tell": 1}}, "HISS against HSE06": {"on_each_member's_sign": {"agree": 4, "disagree": 0}, "on_each_pair's_order": {"agree": 5, "disagree": 0, "too_close_to_tell": 1}, "mean_difference": 0.167, "mean_absolute_difference_as_percent_of_the_mean_size": 10.4, "mean_absolute_difference_in_changes_between_members_as_percent_of_their_mean_size": 30.8}, "r²SCAN against HSE06": {"on_each_member's_sign": {"agree": 4, "disagree": 0}, "on_each_pair's_order": {"agree": 5, "disagree": 0, "too_close_to_tell": 1}, "mean_difference": -0.065, "mean_absolute_difference_as_percent_of_the_mean_size": 4.0, "mean_absolute_difference_in_changes_between_members_as_percent_of_their_mean_size": 28.3}, "r²SCAN+rVV10 against HSE06": {"on_each_member's_sign": {"agree": 3, "disagree": 0}, "on_each_pair's_order": {"agree": 2, "disagree": 0, "too_close_to_tell": 1}, "mean_difference": -0.0667, "mean_absolute_difference_as_percent_of_the_mean_size": 4.0, "mean_absolute_difference_in_changes_between_members_as_percent_of_their_mean_size": 39.1}, "RPBE against HSE06": {"on_each_member's_sign": {"agree": 3, "disagree": 0}, "on_each_pair's_order": {"agree": 2, "disagree": 0, "too_close_to_tell": 1}, "mean_difference": -0.197, "mean_absolute_difference_as_percent_of_the_mean_size": 11.7, "mean_absolute_difference_in_changes_between_members_as_percent_of_their_mean_size": 30.4}}}, {"quantity": "the reaction energy, in eV", "methods_and_checks": [{"for": ["H that leaves"], "about": "Plane-wave PAW DFT, with waves that fade out about a cutoff of 510 eV and end at 561, the one k-point (¼, ¼, ¼) and 0.01 eV of Gaussian smearing. A learned potential proposed each route, and r²SCAN and HSE06 each relaxed its ends and its elastic band, unless a member's note says otherwise. The other hybrids are single points on HSE06's path, and the other functionals on r²SCAN's. Each member has its own lowest route, so the partner atoms can differ, as well as what the series changes. A route has a start and an end. Each is this route's own local minimum, with the reactants or the products side by side, and their lowest form can lie well under it. Against 10 measured activation energies of H₂'s reaction with dangling bonds and of the H's loss, with zero-point terms, HSE06 was 0.35 eV off on average (16% of their size). That missed our marks, but beat predicting no change between like cases. The others' mean misses were: HISS 0.36 eV (17%), r²SCAN 0.39 eV (18%). At the Si and Ge of a channel, its barriers counted from H₂ in the gas were on average 0.33 eV too low (21%), and its energies to free an H atom 0.48 eV too high (18%). Some of the measured barriers count from H₂ dissolved in the oxide, which could move that first error by 0.1 eV (6%) either way. Those are all in Si, SiGe, SiC or SiO₂, and no other material's, passivant's or step's energy was checked."}, {"for": ["HF", "H₂", "H₂O"], "about": "Plane-wave PAW DFT, with waves that fade out about a cutoff of 510 eV and end at 561, the one k-point (¼, ¼, ¼) and 0.01 eV of Gaussian smearing. A learned potential proposed each route, and r²SCAN and HSE06 each relaxed its ends and its elastic band, unless a member's note says otherwise. The other hybrids are single points on HSE06's path, and the other functionals on r²SCAN's. Each member has its own lowest route, so the partner atoms can differ, as well as what the series changes. A route has a start and an end. Each is this route's own local minimum, with the reactants or the products side by side, and their lowest form can lie well under it. A site alone was relaxed once from the clean stack's structure, with no search for lower forms. Against 10 measured activation energies of H₂'s reaction with dangling bonds and of the H's loss, with zero-point terms, HSE06 was 0.35 eV off on average (16% of their size). That missed our marks, but beat predicting no change between like cases. The others' mean misses were: HISS 0.36 eV (17%), r²SCAN 0.39 eV (18%). At the Si and Ge of a channel, its barriers counted from H₂ in the gas were on average 0.33 eV too low (21%), and its energies to free an H atom 0.48 eV too high (18%). Some of the measured barriers count from H₂ dissolved in the oxide, which could move that first error by 0.1 eV (6%) either way. Those are all in Si, SiGe, SiC or SiO₂, and no other material's, passivant's or step's energy was checked."}], "members": [{"member": "H that leaves", "note": "The step is Si–H–Si → Si–Si + H on a nearby anion, in a cell of charge +1. In r²SCAN another route's end, with the products placed otherwise, lies 0.06 eV under this one's, so the barrier from there is that much higher.", "HSE06": 0.73, "HISS": 0.85, "r²SCAN": 0.89}, {"member": "HF", "note": "The step is Si–Si + HF → Si–F + H–Si. In HSE06 and r²SCAN the program warned that an end may lie above its minimum, which would make the barrier from it too low. In HSE06 the path passes a well of at least 0.34 eV, so it is more than one step, and only one of its tops was climbed. In r²SCAN the path passes a well of at least 0.32 eV, so it is more than one step, and only one of its tops was climbed. In r²SCAN the path dips at least 0.18 eV under its start on that side of the top, so the barrier from that dip is higher.", "HSE06": -0.68, "HISS": -0.73, "r²SCAN": -0.81, "r²SCAN+rVV10": -0.79, "RPBE": -0.76}, {"member": "H₂", "note": "The step is Si–Si + H₂ → Si–H + H–Si.", "HSE06": 0.83, "HISS": 0.77, "r²SCAN": 0.87, "r²SCAN+rVV10": 0.89, "RPBE": 1.04}, {"member": "H₂O", "note": "The step is Si–Si + H₂O → Si–OH + H–Si. In HSE06 the molecule starts bonded to Hf140, 1.45 eV under the separated parts, so the barrier from the start includes freeing it from there.", "HSE06": 1.68, "HISS": 1.68, "r²SCAN": 1.58, "r²SCAN+rVV10": 1.61, "RPBE": 1.68}], "agreement": {"margin": 0.05, "all methods": {"on_each_member's_sign": {"agree": 4, "disagree": 0}, "on_each_pair's_order": {"agree": 5, "disagree": 1}}, "HISS against HSE06": {"on_each_member's_sign": {"agree": 4, "disagree": 0}, "on_each_pair's_order": {"agree": 5, "disagree": 1}, "mean_difference": 0.0025, "mean_absolute_difference_as_percent_of_the_mean_size": 5.9, "mean_absolute_difference_in_changes_between_members_as_percent_of_their_mean_size": 8.2}, "r²SCAN against HSE06": {"on_each_member's_sign": {"agree": 4, "disagree": 0}, "on_each_pair's_order": {"agree": 5, "disagree": 0, "too_close_to_tell": 1}, "mean_difference": -0.0075, "mean_absolute_difference_as_percent_of_the_mean_size": 11.0, "mean_absolute_difference_in_changes_between_members_as_percent_of_their_mean_size": 14.1}, "r²SCAN+rVV10 against HSE06": {"on_each_member's_sign": {"agree": 3, "disagree": 0}, "on_each_pair's_order": {"agree": 3, "disagree": 0}, "mean_difference": -0.04, "mean_absolute_difference_as_percent_of_the_mean_size": 7.5, "mean_absolute_difference_in_changes_between_members_as_percent_of_their_mean_size": 7.2}, "RPBE against HSE06": {"on_each_member's_sign": {"agree": 3, "disagree": 0}, "on_each_pair's_order": {"agree": 3, "disagree": 0}, "mean_difference": 0.0433, "mean_absolute_difference_as_percent_of_the_mean_size": 9.1, "mean_absolute_difference_in_changes_between_members_as_percent_of_their_mean_size": 12.3}}}, {"quantity": "the top's height over the separated reactants, with the site neutral, any molecule in the gas and any carrier at the band edge of Si₀.₅Ge₀.₅, in eV", "methods_and_checks": ["Plane-wave PAW DFT, with waves that fade out about a cutoff of 510 eV and end at 561, the one k-point (¼, ¼, ¼) and 0.01 eV of Gaussian smearing. A learned potential proposed each route, and r²SCAN and HSE06 each relaxed its ends and its elastic band, unless a member's note says otherwise. The other hybrids are single points on HSE06's path, and the other functionals on r²SCAN's. Each member has its own lowest route, so the partner atoms can differ, as well as what the series changes. A route has a start and an end. Each is this route's own local minimum, with the reactants or the products side by side, and their lowest form can lie well under it. A site alone was relaxed once from the clean stack's structure, with no search for lower forms. Against 10 measured activation energies of H₂'s reaction with dangling bonds and of the H's loss, with zero-point terms, HSE06 was 0.35 eV off on average (16% of their size). That missed our marks, but beat predicting no change between like cases. The others' mean misses were: HISS 0.36 eV (17%), r²SCAN 0.39 eV (18%). At the Si and Ge of a channel, its barriers counted from H₂ in the gas were on average 0.33 eV too low (21%), and its energies to free an H atom 0.48 eV too high (18%). Some of the measured barriers count from H₂ dissolved in the oxide, which could move that first error by 0.1 eV (6%) either way. Those are all in Si, SiGe, SiC or SiO₂, and no other material's, passivant's or step's energy was checked."], "members": [{"member": "HF", "note": "The step is Si–Si + HF → Si–F + H–Si. In HSE06 and r²SCAN the program warned that an end may lie above its minimum, which would make the barrier from it too low. In HSE06 the path passes a well of at least 0.34 eV, so it is more than one step, and only one of its tops was climbed. In r²SCAN the path passes a well of at least 0.32 eV, so it is more than one step, and only one of its tops was climbed. In r²SCAN the path dips at least 0.18 eV under its start on that side of the top, so the barrier from that dip is higher.", "HSE06": 1.7, "HISS": 1.75, "r²SCAN": 1.28, "r²SCAN+rVV10": 1.11, "RPBE": 1.91}, {"member": "H₂", "note": "The step is Si–Si + H₂ → Si–H + H–Si.", "HSE06": 2.22, "HISS": 2.32, "r²SCAN": 2.12, "r²SCAN+rVV10": 2.02, "RPBE": 2.44}, {"member": "H₂O", "note": "The step is Si–Si + H₂O → Si–OH + H–Si. In HSE06 the molecule starts bonded to Hf140, 1.45 eV under the separated parts, so the barrier from the start includes freeing it from there.", "HSE06": 1.85, "HISS": 1.95, "r²SCAN": 1.56, "r²SCAN+rVV10": 1.37, "RPBE": 2.12}], "agreement": {"margin": 0.05, "all methods": {"on_each_member's_sign": {"agree": 3, "disagree": 0}, "on_each_pair's_order": {"agree": 3, "disagree": 0}}, "HISS against HSE06": {"on_each_member's_sign": {"agree": 3, "disagree": 0}, "on_each_pair's_order": {"agree": 3, "disagree": 0}, "mean_difference": 0.0833, "mean_absolute_difference_as_percent_of_the_mean_size": 4.3, "mean_absolute_difference_in_changes_between_members_as_percent_of_their_mean_size": 9.6}, "r²SCAN against HSE06": {"on_each_member's_sign": {"agree": 3, "disagree": 0}, "on_each_pair's_order": {"agree": 3, "disagree": 0}, "mean_difference": -0.27, "mean_absolute_difference_as_percent_of_the_mean_size": 14.0, "mean_absolute_difference_in_changes_between_members_as_percent_of_their_mean_size": 61.5}, "r²SCAN+rVV10 against HSE06": {"on_each_member's_sign": {"agree": 3, "disagree": 0}, "on_each_pair's_order": {"agree": 3, "disagree": 0}, "mean_difference": -0.423, "mean_absolute_difference_as_percent_of_the_mean_size": 22.0, "mean_absolute_difference_in_changes_between_members_as_percent_of_their_mean_size": 75.0}, "RPBE against HSE06": {"on_each_member's_sign": {"agree": 3, "disagree": 0}, "on_each_pair's_order": {"agree": 3, "disagree": 0}, "mean_difference": 0.233, "mean_absolute_difference_as_percent_of_the_mean_size": 12.1, "mean_absolute_difference_in_changes_between_members_as_percent_of_their_mean_size": 11.5}}}]}